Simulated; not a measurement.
{"formula": "ZnVP2O7", "space_group": "P-1", "property": "magnetic ground state among collinear orders", "method": {"name": "r²SCAN+U (U = 1 eV on V)", "program": "dft", "known_error": "On oxides and halides with a U in our tests, it told rightly whether a magnet has a net moment or is an antiferromagnet in 158 of 184, missed measured ordered moments by 0.3 μB on average, and gave an order to 10 of 11 that really have none. Its competing phases and elements may have used any of our builds. Put on one zero, their energies agreed within 0.13 meV per atom in nine of ten, but about one magnetic run in fifty ended in another state."}, "notes": ["The moments are spins alone, and a site's is that within a sphere whose radius is about 0.4 of its atom's shortest bond.", "In our tests on oxides, the gap in r²SCAN with a U missed measured ones by 0.5 eV on average, and was about as often too wide as too narrow."], "caution": "Some of these results are doubtful; see the notes after them.", "structure": {"cell": {"a": 5.178, "b": 6.561, "c": 7.709, "alpha": 78.57, "beta": 85.08, "gamma": 71.99}, "sites": [["Zn", "2i", 0.1784, 0.3437, 0.3701], ["V", "2i", 0.1622, 0.8409, 0.8529], ["P", "2i", 0.3066, 0.8078, 0.4251], ["P", "2i", 0.2763, 0.3125, 0.8737], ["O", "2i", 0.1403, 0.6495, 0.4329], ["O", "2i", 0.1538, 0.0381, 0.338], ["O", "2i", 0.0881, 0.547, 0.8233], ["O", "2i", 0.1109, 0.1528, 0.9187], ["O", "2i", 0.4832, 0.2887, 0.0041], ["O", "2i", 0.5792, 0.7311, 0.3152], ["O", "2i", 0.419, 0.7953, 0.6068]], "relaxed_in": "r²SCAN+U (U = 1 eV on V)", "starting_structure": "a calculated one from the Materials Project"}, "values": {"magnetic_order": "antiferromagnetic", "kind_of_order_is_decided_in_this_method": true, "net_moment_μB_per_formula_unit": 0.0, "site_moments_μB": {"V": [2.24, -2.24]}, "list_of_orders": [{"order": "spins opposed in all of the V–V pairs at 3.37 Å, all at 5.01 Å, none at 5.18 Å and none at 5.63 Å", "energy_meV_per_magnetic_atom": -3.4}, {"order": "the ground state's order (spins opposed in all of the V–V pairs at 3.37 Å, all at 5.01 Å, none at 5.18 Å and all at 5.63 Å)", "energy_meV_per_magnetic_atom": -3.3}, {"order": "spins opposed in all of the V–V pairs at 3.37 Å, none at 5.01 Å, none at 5.18 Å and none at 5.63 Å", "energy_meV_per_magnetic_atom": -2.9}, {"order": "spins opposed in all of the V–V pairs at 3.37 Å, none at 5.01 Å, none at 5.18 Å and all at 5.63 Å", "energy_meV_per_magnetic_atom": -2.8}, {"order": "parallel spins", "energy_meV_per_magnetic_atom": 0}]}, "ground_state": {"method": "r²SCAN+U", "program": "dft", "energy_above_hull_meV_per_atom": 21}, "notes_on_the_results": {"notes": ["By their coarse meshes of k-points, the list's energies can be several meV off.", "The crystal's relaxation moved far from the starting structure.", "Another structure of this formula, one from the Materials Project in space group P2_1/c, lies 8 meV per atom below the crystal.", "Spins are opposed in all of the V–V pairs at 3.37 Å. The spins form alternating (001) layers, 2.2 to 5.3 Å apart.", "This is the lowest state found from 22 collinear starts. The list's distances and energies, per V, are from rougher runs with fewer k-points, on the structure relaxed from parallel spins. With the full k-points, and relaxed only where that promised a gain, this state lies 3.3 meV per V below parallel spins. Relaxing this order promised next to no gain, so its structure is the one to which the parallel start relaxed. The order that is lowest in the list has no final run to set against this one, so the pattern of the opposed spins is in doubt. The list leaves out further states, from −2.8 up."]}}